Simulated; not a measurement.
{"material": "amorphous Al₆₁Te₃₉ oxide", "family": "optical oxide films and glasses", "design": {"base": "Al", "second": "Te", "second_percent": 39, "third": null, "third_percent": 0, "fourth": null, "fourth_percent": 0}, "nominal_atomic_percent": {"Al": 22.63, "O": 62.89, "Te": 14.47}, "method": "One cell of this glass, which learned potentials quenched from the melt and DFT then relaxed. One cell's values scatter about the glass's. Springs kept the hot anions from pairing. So fast a quench leaves more disorder than a real glass has, and the composition may really crystallise or unmix. VASP then calculated the cells in r²SCAN+rVV10 at one k-point, without spin. A cell counts as relaxed if no force is over 0.15 eV/Å. A learned potential proposes how the ions follow a strain or a field, and directions in which it slides are pinned. That can leave one cell's modulus a fifth too high. The moduli are Voigt's averages, an upper bound. Neighbours are counted within 1.32 times the cation's usual distance to its three nearest anions, and their means are over the cations. The mean bond length averages each kind of bond's median. The formation energy is from the elements' crystals and molecules, whose runs had their own cutoff and k-meshes, with no correction. The electrons' responses are plain r²SCAN's. The spectrum is of independent electrons on a finer mesh, with the empty bands raised by HSE06's shift. Tauc's line is fitted where α is 30,000 to 200,000 per cm, and no gap is given where it ends well below the cells' lowest transitions. The index is at 633 nm, from ε∞ in a finite field, with that spectrum's dispersion.", "check_against_measurements": {"summary": "Against measurements on dense films and bulk glasses of oxides and oxynitrides, this method's mean error, and its root-mean-square error in a change, were: density 1% low and 5% (45 cases); Young's modulus 18% low and 21% (29 cases); index 1% high and 3% (34 cases); dielectric constant κ 3% low and 37% (76 cases); Tauc gap 13% low and 23% (31 cases, and 1 with no value). Over amorphous materials of all sorts, they were 1% high and 2% for 50 bond lengths, and 1% high and 13% for 53 coordination numbers. No formation energy or thermal conductivity was compared.", "properties": {"density": {"bar": "met", "least_change_taken_as_resolved": "12%"}, "Young's modulus": {"bar": "missed, with an error in a change of 21% (23% among films), against a bar of 11% and 64% for predicting no change", "least_change_taken_as_resolved": "26%"}, "refractive index": {"bar": "missed, with an error in a change of 4.1% among films, against a bar of 3.5% and 19% for predicting no change", "least_change_taken_as_resolved": "7%"}, "dielectric constant κ": {"bar": "missed, with an error in a change of 37% (45% among films), against a bar of 15% and 90% for predicting no change", "least_change_taken_as_resolved": "57%"}, "Tauc gap": {"bar": "missed, with an error in a change of 23%, against a bar of 9% and 39% for predicting no change", "least_change_taken_as_resolved": "26%"}, "mean bond length": {"bar": "missed, with an error in a change of 2.7% among films, against a bar of 2% and 22% for predicting no change", "least_change_taken_as_resolved": "4%"}, "mean coordination number": {"bar": "missed, with an error in a change of 13% (15% among films), against a bar of 10% and 69% for predicting no change", "least_change_taken_as_resolved": "17%"}}}, "atoms_in_the_cell": {"Al": 22, "O": 61, "Te": 14}, "density_g_per_cm3": 4.541, "youngs_modulus_gpa": 94.928, "mean_coordination": 4.472, "mean_bond_length_angstrom": 1.874, "formation_energy_ev_per_atom": -2.294, "bulk_modulus_gpa": 68.994, "shear_modulus_gpa": 37.353, "failures": [], "structure_from_the_learned_potential": {"cubic_cell_side_angstrom": 10.698, "positions_angstrom": {"Al": [[6.574, 7.963, 6.167], [10.263, 4.914, 10.052], [5.274, 3.326, 2.265], [4.428, 10.298, 6.797], [3.646, 7.835, 1.816], [1.515, 10.289, 8.673], [0.334, 1.04, 3.41], [0.325, 2.346, 8.794], [1.331, 9.962, 1.356], [10.568, 8.27, 9.52], [3.324, 5.43, 3.425], [5.463, 4.82, 5.124], [3.929, 9.715, 10.028], [6.225, 2.19, 6.167], [0.833, 3.575, 1.868], [6.275, 1.012, 8.865], [4.059, 7.647, 5.183], [2.917, 7.822, 8.143], [1.695, 1.432, 6.586], [2.12, 4.592, 8.117], [4.146, 6.329, 10.197], [5.064, 3.97, 8.352]], "O": [[10.583, 8.503, 4.222], [1.995, 8.475, 2.116], [2.749, 7.734, 6.33], [5.247, 0.164, 9.932], [7.986, 0.775, 8.954], [9.628, 6.141, 5.317], [2.082, 4.398, 2.828], [3.28, 0.581, 5.867], [10.558, 0.003, 2.003], [1.438, 1.718, 4.791], [1.111, 5.509, 6.83], [5.057, 8.982, 5.815], [7.402, 6.544, 7.07], [4.253, 9.391, 1.162], [2.147, 3.259, 6.776], [4.658, 10.472, 3.606], [7.573, 6.068, 0.683], [3.084, 6.026, 8.639], [9.243, 7.845, 8.451], [10.498, 4.662, 1.026], [5.968, 2.482, 4.428], [4.491, 1.763, 1.907], [5.603, 0.896, 7.193], [7.31, 4.753, 4.931], [6.722, 8.94, 7.72], [8.608, 4.777, 9.353], [1.331, 8.459, 8.588], [7.939, 1.908, 6.031], [2.074, 0.432, 2.794], [6.469, 8.718, 2.588], [1.864, 2.755, 0.643], [8.653, 7.316, 2.612], [10.368, 10.199, 9.381], [3.463, 3.611, 8.968], [9.977, 2.061, 10.134], [5.089, 6.854, 1.084], [5.419, 6.569, 5.52], [0.675, 4.05, 9.004], [4.944, 4.664, 3.35], [1.324, 6.33, 4.391], [2.231, 10.267, 10.47], [3.797, 7.165, 3.475], [0.158, 8.618, 0.569], [4.518, 3.955, 0.726], [10.368, 2.137, 7.109], [0.736, 10.534, 6.828], [3.37, 9.835, 8.141], [10.525, 2.604, 2.858], [9.78, 0.528, 4.666], [1.765, 1.374, 8.486], [7.015, 3.195, 2.108], [4.141, 7.995, 9.53], [7.888, 8.533, 5.116], [7.429, 0.619, 3.124], [0.198, 6.552, 10.11], [2.723, 6.528, 0.783], [7.928, 9.187, 10.468], [3.315, 4.895, 5.152], [6.141, 2.789, 9.067], [5.473, 3.786, 6.652], [5.665, 5.338, 9.393]], "Te": [[3.325, 1.268, 3.965], [7.477, 7.925, 9.135], [0.524, 7.387, 5.751], [7.115, 4.382, 10.454], [1.428, 4.36, 5.252], [5.692, 10.495, 1.968], [9.481, 0.503, 6.556], [8.445, 5.149, 6.397], [3.546, 2.411, 10.665], [9.054, 0.4, 10.508], [0.809, 6.949, 1.334], [7.858, 2.356, 3.686], [6.743, 6.788, 2.301], [8.853, 9.03, 3.556]]}}, "structure_relaxed_by_dft": {"cubic_cell_side_angstrom": 10.706, "positions_angstrom": {"Al": [[6.582, 7.967, 6.175], [10.268, 4.924, 10.055], [5.237, 3.33, 2.257], [4.438, 10.313, 6.811], [3.655, 7.84, 1.813], [1.521, 10.303, 8.683], [0.34, 1.039, 3.413], [0.323, 2.355, 8.792], [1.334, 9.967, 1.35], [10.58, 8.278, 9.52], [3.315, 5.435, 3.434], [5.465, 4.826, 5.125], [3.944, 9.735, 10.032], [6.246, 2.198, 6.187], [0.824, 3.582, 1.864], [6.292, 1.024, 8.872], [4.068, 7.669, 5.185], [2.928, 7.832, 8.147], [1.697, 1.432, 6.597], [2.128, 4.602, 8.129], [4.16, 6.344, 10.202], [5.066, 3.976, 8.361]], "O": [[10.573, 8.484, 4.224], [2.002, 8.479, 2.108], [2.763, 7.743, 6.341], [5.265, 0.169, 9.935], [8.006, 0.769, 8.946], [9.629, 6.15, 5.34], [2.087, 4.403, 2.81], [3.282, 0.569, 5.871], [10.578, 0.002, 2.005], [1.458, 1.729, 4.799], [1.126, 5.509, 6.823], [5.069, 8.999, 5.829], [7.402, 6.536, 7.07], [4.268, 9.394, 1.156], [2.146, 3.263, 6.785], [4.63, 10.46, 3.607], [7.564, 6.071, 0.694], [3.09, 6.038, 8.647], [9.245, 7.846, 8.463], [10.483, 4.651, 1.017], [5.976, 2.475, 4.449], [4.445, 1.766, 1.899], [5.607, 0.904, 7.203], [7.313, 4.772, 4.926], [6.749, 8.944, 7.724], [8.607, 4.801, 9.355], [1.346, 8.47, 8.605], [7.96, 1.905, 6.056], [2.078, 0.401, 2.84], [6.453, 8.72, 2.591], [1.851, 2.776, 0.623], [8.637, 7.33, 2.61], [10.379, 10.208, 9.395], [3.465, 3.609, 8.972], [9.976, 2.056, 10.12], [5.092, 6.858, 1.09], [5.42, 6.58, 5.517], [0.667, 4.062, 8.997], [4.941, 4.668, 3.355], [1.333, 6.327, 4.398], [2.246, 10.284, 10.483], [3.796, 7.172, 3.481], [0.18, 8.625, 0.56], [4.496, 3.959, 0.714], [10.396, 2.131, 7.099], [0.742, 10.55, 6.843], [3.375, 9.856, 8.154], [10.551, 2.603, 2.867], [9.81, 0.516, 4.682], [1.766, 1.384, 8.5], [6.979, 3.152, 2.108], [4.155, 8.012, 9.531], [7.887, 8.534, 5.11], [7.392, 0.595, 3.173], [0.21, 6.558, 10.115], [2.721, 6.553, 0.761], [7.959, 9.201, 10.453], [3.308, 4.877, 5.154], [6.166, 2.804, 9.063], [5.483, 3.8, 6.657], [5.666, 5.339, 9.404]], "Te": [[3.322, 1.261, 3.985], [7.488, 7.932, 9.137], [0.519, 7.367, 5.745], [7.128, 4.399, 10.454], [1.438, 4.343, 5.267], [5.687, 10.484, 1.991], [9.496, 0.508, 6.553], [8.44, 5.151, 6.392], [3.533, 2.415, 10.683], [9.062, 0.404, 10.497], [0.818, 6.965, 1.323], [7.825, 2.342, 3.675], [6.747, 6.79, 2.306], [8.855, 9.027, 3.566]]}}, "run_times": ["melt and quench on the learned potential PET-MAD-S 1.6 (with VASP's single points, to correct its pressure), 6 runs (97 atoms): 5,481 to 5,942 s each on 4 vCPUs (AMD EPYC).", "r²SCAN+rVV10 relaxation in VASP, 6 runs (97 atoms): 196 to 454 s each on 16 vCPUs (AMD EPYC, Intel Xeon).", "r²SCAN response to a field in VASP, 4 runs (97 atoms): 497 to 1,188 s each on 16 vCPUs (AMD EPYC, Intel Xeon).", "r²SCAN+rVV10 force constants in VASP, 4 runs (97 atoms): 292 to 461 s each on 16 vCPUs (AMD EPYC).", "r²SCAN+rVV10 elastic constants in VASP, 6 runs (97 atoms): 511 to 1,078 s each on 16 vCPUs (AMD EPYC, Intel Xeon).", "HSE06 levels in VASP, 4 runs (97 atoms): 82 to 166 s each on 16 vCPUs (AMD EPYC, Intel Xeon).", "r²SCAN optical spectrum in VASP, 4 runs (97 atoms): 422 to 561 s each on 16 vCPUs (AMD EPYC)."]}